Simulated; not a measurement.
{"film": "amorphous In–Ga–Zn oxide (In:Ga:Zn = 4:1:1)", "defect": "one added H", "method": "Plane-wave PAW DFT in VASP 6.6.1, with the potentials In_d, Ga_d_GW, Zn, O and H, at 450 eV, in a periodic amorphous cell of about 72 metal atoms, made self-consistent at the one k-point (¼, ¼, ¼). Each run begins with a rough one in PBEsol, which in a charged cell gives a BRMIX warning, as it starts from neutral atoms. Every run is a single point at a structure that r²SCAN relaxed in our DFT code, in a cell that a learned potential had quenched. A defect's structure is a minimum from a search about one site. It needn't be the lowest there, nor its charge the stable one. The cell has one defect for about 100 O, and a uniform background cancels any charge. Its O are matched to the perfect film's by the least movement, which also names any vacant site, and a distance from the defect is from the nearest of that site and its H. r²SCAN and LAK are meta-GGAs, and HSE06 is a screened hybrid. A shift is a core electron's binding energy, as XPS sees it, less its element's mean in the perfect cell. An initial-state shift has no hole, and is that of the depth of r²SCAN's 1s level, for the metals too. A shift with the hole comes from the cost in total energy of taking an electron from one atom's O 1s, In 3d, Ga 2p or Zn 2p shell and out of the cell, while the valence electrons relax, without spin, and the atoms and the other core electrons are held. That cost less the 1s level's depth is set against its mean over eight O, or two atoms of that metal, drawn at random from the perfect cell, and the difference is added to the initial-state shift. A defect's cell is aligned with the perfect one on the levels of the half of the atoms that lie furthest from the defect. The atoms described are any hydroxyl's O, the nearest metal to any H on metal and, where electrons are trapped, the nearby metal or pair of metals whose spheres gain most s electrons in r²SCAN. Beside an H, those must also match the metals that hold the electrons in our DFT code. If that leaves no O or no metal, the most changed one is added, which is that within 4 Å whose 1s level the defect moves most, up or down. In, Ga and Zn count as bonded to O within 2.65, 2.35 and 2.5 Å, and to H within 2.45, 2.2 and 2.25, and H to O within 1.3.", "film's_making": "The film is modelled by 7 cubic, periodic and stoichiometric cells of 174 atoms, with no surface and no hydrogen of their own. A learned potential cooled each from a melt, at 10 K/ps from 1,900 to 700 K, at no pressure. 1 more of this film's cells was dropped for beginning to crystallise. r²SCAN relaxed the cells to zero pressure, though a cube keeps a shear stress of about 1 GPa, and aged them: it put a vacancy (neutral, and +2) or a proton at each O, or a hydride beside each metal atom, relaxed, undid that and relaxed again, and kept any form that was over 0.04 eV lower with no O–O or metal–metal bond. A wider search can still find lower ones. A sputtered or ALD film isn't made so, and its structure may differ.", "known_errors": "An initial-state shift can have the wrong sign beside a defect: in our first 450 or so defects, r²SCAN's hole added 0.4 to 1.0 eV at a hydroxyl, and took 0.3 to 1.0 eV from a metal with trapped electrons, 0.2 ± 0.1 from a hydride's metal and 0.1 ± 0.2 from an O beside a vacancy. Beside a charged defect that was alone, with no free carriers, the shifts would be roughly 0.2 eV higher for each positive charge and lower for each negative one, which can be 100% of them, and that isn't added. The few drawn atoms leave the zero of the shifts with a hole unsure by about 0.04 eV, or 8% of a shift of 0.5 eV. In five defects' cells, a cutoff of 600 eV or four k-points moved r²SCAN's shifts by at most 0.01 eV, or 2% of their mean size. Between gases, such shifts were within about 5% of those of PySCF with all electrons, though each metal had only two or three gases. No larger cell was tried, and no second code has repeated a film.", "lab_check": "Against hydroxyls' measured O 1s shifts in eight crystalline hydroxides and oxyhydroxides, r²SCAN's were 14% (0.16 eV) off on average, mostly too small, which passes our bar of 25%. LAK's and HSE06's were 12% off. In amorphous InGaZnO₄, ZnGa₂O₄ and ZnAl₂O₄, seven separations of O 1s from a metal's line, less the same in that metal's own oxide, were 92% (0.23 eV) off in r²SCAN, which misses that bar, though the sources themselves scatter by 0.1 to 0.3 eV. The shifts of metal–metal bonds in GaSe and InSe had the right sign and were 33% too small, but are too few for a test. No shift at a vacancy or a hydride was checked.", "series": "XPS shifts: added H atoms in amorphous In–Ga–Zn oxide (In:Ga:Zn = 4:1:1)", "cell": {"name": "cell 4, site 168", "atoms_with_no_defect": "In48 Ga12 Zn12 O102", "side_Å": 13.05, "film's_density_g/cm³": 6.37}, "charge": "−1", "hydrogen_is": "a hydroxyl", "atoms_within_4_Å_of_the_defect_or_described_below,_by_their_numbers_in_this_cell,_xyz_in_Å": "H 174: 0.00 0.00 0.00; O 163: 0.76 0.00 -0.62; In 24: -1.86 0.96 1.02; Zn 65: -0.50 -0.93 2.13; In 2: 2.44 -0.10 0.76; O 100: 1.20 0.52 2.34; In 38: 0.33 -1.34 -2.32; O 122: -1.59 2.44 -0.47; O 79: -0.79 -2.78 1.19; O 139: -1.50 -0.25 -2.78; O 128: -3.13 -0.76 0.09; In 0: 1.45 2.19 -2.08; O 153: -0.91 2.71 2.03; O 91: 2.46 -2.29 0.98; O 146: 2.76 2.12 -0.37; O 168: 1.66 0.35 -3.07; In 29: -2.22 -2.71 -0.37; O 170: -0.77 -3.02 -1.81; Ga 49: -0.44 3.72 0.37; O 169: 2.25 -2.22 -2.15; In 8: 1.20 2.57 2.68; O 133: 0.71 -2.03 3.25", "about_this_form": ["In r²SCAN this form's highest filled level lies over the conduction edge or within 0.3 eV of it, so in a larger cell the band may take its electrons.", "Its H is bonded as at charge +1, and metals nearby trap the two further electrons. Except in Ga-rich films with no In, such forms nearly always lie over their site's form at +1 in HSE06, even with the Fermi level at the conduction edge.", "The film doesn't go back once this defect is undone, so its changes include a lasting rearrangement."], "atoms": [{"line": "O 1s of atom 163", "is": "a hydroxyl's O", "neighbours_(and_how_many_O_each_metal_has)": "In at 2.18 Å (6 O), In at 2.21 Å (6 O); H at 0.980 Å", "from_the_defect_Å": 0.98, "in_the_perfect_film": "Zn at 1.90 Å (5 O), In at 2.29 Å (5 O), In at 2.36 Å (6 O), In at 2.38 Å (6 O)", "moved_from_there_Å": 0.91, "initial-state_shift_in_r²SCAN_eV": 0.69, "of_which_the_change_from_the_perfect_film_eV": 0.26, "shift_with_the_hole_eV": {"r²SCAN": 0.93, "LAK": 1.0, "HSE06": 0.86}}, {"line": "In 3d of atom 24", "is": "a metal with a share of the trapped electrons", "neighbours": "O at 2.12, 2.14, 2.23 and 2.33 Å; nearest metal Zn at 2.57 Å", "from_the_defect_Å": 2.33, "in_the_perfect_film": "O at 2.10, 2.17, 2.19, 2.20 and 2.29 Å; nearest metal Zn at 3.03 Å", "moved_from_there_Å": 0.26, "s_electrons_gained_in_r²SCAN": 0.16, "initial-state_shift_in_r²SCAN_eV": 0.04, "of_which_the_change_from_the_perfect_film_eV": -0.59, "shift_with_the_hole_eV": {"r²SCAN": -0.7, "LAK": -0.77, "HSE06": -0.86}}], "other_atoms_within_4_Å": {"columns": "the atom (and its neighbours), its distance from the defect in Å, its initial-state shift in r²SCAN, and the change in that from the perfect film, in eV", "rows": ["Zn 65 (4 O, was 5 O) 2.38 0.65 0.13", "In 2 (6 O) 2.56 -0.02 -0.16", "O 100 (In3Zn) 2.68 0.28 0.10", "In 38 (6 O) 2.70 -0.32 -0.15", "O 122 (In2Ga) 2.95 -0.14 -0.16", "O 79 (In3Zn) 3.13 -0.22 -0.06", "O 139 (In4) 3.17 -0.22 0.09", "O 128 (In3Ga) 3.22 0.18 -0.46", "In 0 (5 O) 3.35 0.23 0.01", "O 153 (In2GaZn) 3.50 -0.22 -0.35", "O 91 (In3, was In3Zn) 3.50 -0.43 -0.25", "O 146 (In2Zn2) 3.50 0.27 -0.23", "O 168 (In2GaZn) 3.51 0.06 -0.30", "In 29 (5 O) 3.52 -0.02 -0.10", "O 170 (In3) 3.60 -0.26 0.10", "Ga 49 (5 O) 3.76 -0.19 -0.14", "O 169 (In3Ga) 3.82 -0.30 0.16", "In 8 (5 O) 3.90 -0.03 0.00", "O 133 (In3Zn) 3.90 -0.13 -0.18"]}, "initial-state_shifts_in_r²SCAN_of_the_cell's_101_O_other_than_a_hydroxyl's": {"mean_change_from_the_perfect_film_of_the_12_within_4_Å_eV": -0.13, "greatest_eV": {"here": 0.74, "at_the_same_sites_in_the_perfect_film": 0.64}, "number_over_+0.8_eV": {"here": 0, "at_the_same_sites_in_the_perfect_film": 0}}, "rough_addition_to_the_shifts_beside_the_defect_if_it_were_alone,_with_no_background_or_free_carriers,_as_a_point_charge_in_the_film's_calculated_static_permittivity_eV": -0.18, "mean_seconds_for_one_hole_on_16_vCPUs,_with_the_last_two_starting_from_r²SCAN's_orbitals": {"the start in PBEsol": 297, "r²SCAN": 493, "LAK": 608, "HSE06": 2885}, "run_times": ["r²SCAN ground state, with core levels and field gradients, in VASP, 2 runs (174 to 175 atoms): 437 to 749 s each on 16 vCPUs (AMD EPYC).", "single points with a core hole in r²SCAN, then LAK, then HSE06, in VASP, 2 runs (175 atoms): 4,248 to 4,322 s each on 16 vCPUs (AMD EPYC).", "LAK ground state, with core levels and field gradients, in VASP (175 atoms): 654 s on 16 vCPUs (Intel Xeon).", "HSE06 ground state, with core levels and field gradients, in VASP (175 atoms): 2,597 s on 16 vCPUs (Intel Xeon)."]}